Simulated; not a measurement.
{"series": "CHCCCHC*, on the clean faces of conductors", "what_changes": "the face", "about": "These values are gathered from the members' own records, and the series may have further members that aren't given here. A pair of members is compared in the methods that have both. The methods disagree on it if two put it in opposite orders, each by more than any stated margin, and it's otherwise too close to tell if one is within that margin. Signs are counted likewise. A percentage is null where the mean size is within the margin. Agreement between methods doesn't show that they're right.", "quantities": [{"quantity": "the energy of 5 CH4(g) → CHCCCHC* + 9 H2(g), in eV", "methods_and_checks": ["Plane-wave PAW DFT. rev-vdW-DF2 made the structures and vibrations, from starts that learned potentials proposed, and r²SCAN+rVV10, optB88-vdW and RPBE are single points on those structures. optB88-vdW is close kin to rev-vdW-DF2, so their agreement shows little, and RPBE has no dispersion, so it binds large fragments too weakly. A star marks what is adsorbed. Each fragment is alone in its cell on a clean face, where a film that grows is crowded and rough. Energies are electronic, with no zero-point energy unless they say so. Against 9 binding energies of H, O and small molecules on Ru, Rh and Ir, derived from measurements, the mean absolute error was 0.33 eV (29% of the mean size) in rev-vdW-DF2, 0.49 (43%) in r²SCAN+rVV10, 0.33 (29%) in optB88-vdW and 0.29 (25%) in RPBE. In rev-vdW-DF2, all of them were too strong. RPBE's error is mostly that of NH₃ and two alkanes, which it binds too weakly or not at all. In rev-vdW-DF2, 7 differences between them of over 0.2 eV (0.61 on average) were 25% off, and 100% had the right sign. So rev-vdW-DF2 missed our pass mark (0.2 eV and 25%, with differences under 50% off and 85% right in sign). Trends between faces are barely tested. No measured case had a halogen, a precursor or a large ligand, or was on Mo or a compound."], "members": [{"member": "C49-TiSi₂(021)", "note": "It moves an atom of the slab by 0.99 Å, so it doesn't simply lie on the face as that was cut.", "rev-vdW-DF2": 6.28, "r²SCAN+rVV10": 7.1, "optB88-vdW": 6.28, "RPBE": 8.06}, {"member": "Ir(100)", "rev-vdW-DF2": 5.42, "r²SCAN+rVV10": 5.88, "optB88-vdW": 5.63, "RPBE": 7.15}], "agreement": {"margin": 0.05, "all methods but RPBE": {"on_each_member's_sign": {"agree": 2, "disagree": 0}, "on_each_pair's_order": {"agree": 1, "disagree": 0}}, "all methods": {"on_each_member's_sign": {"agree": 2, "disagree": 0}, "on_each_pair's_order": {"agree": 1, "disagree": 0}}, "r²SCAN+rVV10 against rev-vdW-DF2": {"on_each_member's_sign": {"agree": 2, "disagree": 0}, "on_each_pair's_order": {"agree": 1, "disagree": 0}, "mean_difference": 0.64, "mean_absolute_difference_as_percent_of_the_mean_size": 10.9, "mean_absolute_difference_in_changes_between_members_as_percent_of_their_mean_size": 41.9}, "optB88-vdW against rev-vdW-DF2": {"on_each_member's_sign": {"agree": 2, "disagree": 0}, "on_each_pair's_order": {"agree": 1, "disagree": 0}, "mean_difference": 0.105, "mean_absolute_difference_as_percent_of_the_mean_size": 1.8, "mean_absolute_difference_in_changes_between_members_as_percent_of_their_mean_size": 24.4}, "RPBE against rev-vdW-DF2": {"on_each_member's_sign": {"agree": 2, "disagree": 0}, "on_each_pair's_order": {"agree": 1, "disagree": 0}, "mean_difference": 1.76, "mean_absolute_difference_as_percent_of_the_mean_size": 30.0, "mean_absolute_difference_in_changes_between_members_as_percent_of_their_mean_size": 5.8}}}]}